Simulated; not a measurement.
{"formula": "BaMg4Zn9", "space_group": "I4/mcm", "property": "relaxed structure and formation energy", "method": {"name": "r²SCAN", "program": "dft", "known_error": "On alloys and other crystals with few anions or none in our tests, it missed measured formation enthalpies by 0.05 eV per atom and volumes by 1.5% on average. Its competing phases and elements may have used any of our builds. Put on one zero, their energies agreed within 0.13 meV per atom in nine of ten, but about one magnetic run in fifty ended in another state."}, "notes": ["A learned potential took the relaxation's first steps, and DFT finished it. No distortion of lower symmetry was looked for, except any that an order of spins or orbitals brings, so the crystal may be unstable against one.", "The hull is built from a list of measured and predicted phases of these elements, in the same method. Most of those were relaxed by a learned potential and then loosely by DFT, which in a few left the potential's cell as it was.", "The states at the Fermi level are averaged over about 0.1 eV.", "A label such as Zn1 counts that element's sites, in the structure's order.", "The formation energy is relative to bcc Ba, hcp Mg and hcp Zn.", "Our list of phases has no other structure of this formula, so none was compared."], "values": {"formation_energy_eV_per_atom": -0.204, "energy_above_hull_meV_per_atom": 0, "cohesive_energy_eV_per_atom": 1.78, "band_gap_eV": 0.0, "states_at_fermi_level_per_eV_per_atom": 0.21, "unenhanced_sommerfeld_coefficient_mJ_per_K2_per_mol_of_atoms": 0.5, "density_g_per_cm3": 5.32, "volume_Å3_per_atom": 18.34, "magnetic_order": "none", "dimensions_of_bonding": 3, "is_polar": false, "nearest_neighbours_Å": {"Zn–Zn": 2.55, "Mg–Zn": 2.7, "Ba–Mg": 3.64}, "neighbours": {"Ba": "8 Mg at 3.64 Å and 16 Zn (8 at 3.66 and 8 at 3.82 Å)", "Mg": "9 Zn at 2.70 to 2.88 Å, 2 Mg at 3.16 and 3.49 Å and 2 Ba at 3.64 Å", "Zn1": "8 Zn (4 at 2.55 and 4 at 2.73 Å) and 4 Mg at 2.88 Å [icosahedron]", "Zn2": "5 Zn (2 at 2.66, 1 at 2.73 and 2 at 2.82 Å), 4 Mg at 2.85 Å and 2 Ba at 3.66 Å [1 more Zn at 3.18 Å]", "Zn3": "6 Zn at 2.55 to 2.82 Å, 4 Mg (1 at 2.70, 1 at 2.74 and 2 at 2.82 Å) and 2 Ba at 3.82 Å"}, "lowest_mixture_of_other_formulas": [{"formula": "MgZn2", "space_group": "P6_3/mmc", "share_of_atoms": 0.49, "formation_energy_eV_per_atom": -0.165, "structure_is_from": "the Materials Project"}, {"formula": "BaZn5", "space_group": "Cmcm", "share_of_atoms": 0.347, "formation_energy_eV_per_atom": -0.26, "structure_is_from": "the Materials Project"}, {"formula": "BaMg9Zn2", "space_group": "I4_1/amd", "share_of_atoms": 0.163, "formation_energy_eV_per_atom": -0.113, "structure_is_from": "Alexandria"}], "energy_above_that_mixture_meV_per_atom": -14}, "structure": {"cell": {"a": 9.047, "c": 12.546}, "sites": [["Ba", "4a", 0, 0, 0.25], ["Mg", "16l", 0.188, 0.688, 0.126], ["Zn", "4d", 0, 0.5, 0], ["Zn", "16k", 0.0496, 0.2019, 0], ["Zn", "16l", 0.1062, 0.6062, 0.328]], "relaxed_in": "r²SCAN", "before_relaxation": {"source": "a guess, made by putting other elements into another crystal's structure, and relaxing or resizing it with learned potentials", "space_group": "I4/mcm", "cell": {"a": 9.058, "c": 12.479}, "sites": [["Ba", "4a", 0, 0, 0.25], ["Mg", "16l", 0.1887, 0.6887, 0.1255], ["Zn", "4d", 0, 0.5, 0], ["Zn", "16k", 0.0488, 0.2014, 0], ["Zn", "16l", 0.1053, 0.6053, 0.3275]]}}, "notes_on_the_results": {"notes": ["The relaxed crystal is itself among the listed phases, one built by analogy with a form of BaAg₄Zn₉.", "No lower state came from starting with parallel spins."]}, "run_times": {"relaxation_and_ground_state": ["The learned potential PET-MAD, first guess at the structure, which DFT may not use (28 atoms): 10 s on 4 vCPUs (AMD EPYC).", "r²SCAN single point, 2 runs (28 atoms): 32 s (75 k-points, light settings) and 59 s (3×3×3 k-mesh, spin-polarised) on 4 vCPUs (Intel Xeon).", "r²SCAN single point, 3 runs (28 atoms): from 9 s to 29 s (both of those: 75 k-points, spin-polarised, light settings) on 16 vCPUs, summing to 55 s.", "r²SCAN relaxation (28 atoms, 75 k-points, 4 steps): 23 s on 16 vCPUs (Intel Xeon).", "r²SCAN single point with band energies (28 atoms, 5×5×5 k-mesh, bands at 61 k-points): 42 s on 16 vCPUs (Intel Xeon).", "Together these used 39 vCPU-minutes."]}}